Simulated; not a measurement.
{"material": "amorphous Ta₃₆Ti₂₈Si₂₃Nb₁₃ oxide", "family": "optical oxide films and glasses", "design": {"base": "Ta", "second": "Ti", "second_percent": 28, "third": "Nb", "third_percent": 13, "fourth": "Si", "fourth_percent": 23}, "nominal_atomic_percent": {"Nb": 4.01, "O": 69.18, "Si": 7.09, "Ta": 11.09, "Ti": 8.63}, "method": "One cell of this glass, which learned potentials quenched from the melt and DFT then relaxed. One cell's values scatter about the glass's. Springs kept the hot anions from pairing. So fast a quench leaves more disorder than a real glass has, and the composition may really crystallise or unmix. VASP then calculated the cells in r²SCAN+rVV10 at one k-point, without spin. A cell counts as relaxed if no force is over 0.15 eV/Å. A learned potential proposes how the ions follow a strain or a field, and directions in which it slides are pinned. That can leave one cell's modulus a fifth too high. The moduli are Voigt's averages, an upper bound. Neighbours are counted within 1.32 times the cation's usual distance to its three nearest anions, and their means are over the cations. The mean bond length averages each kind of bond's median. The formation energy is from the elements' crystals and molecules, whose runs had their own cutoff and k-meshes, with no correction. The electrons' responses are plain r²SCAN's. The spectrum is of independent electrons on a finer mesh, with the empty bands raised by HSE06's shift. Tauc's line is fitted where α is 30,000 to 200,000 per cm, and no gap is given where it ends well below the cells' lowest transitions. The index is at 633 nm, from ε∞ in a finite field, with that spectrum's dispersion.", "check_against_measurements": {"summary": "Against measurements on dense films and bulk glasses of oxides and oxynitrides, this method's mean error, and its root-mean-square error in a change, were: density 1% low and 5% (45 cases); Young's modulus 18% low and 21% (29 cases); index 1% high and 3% (34 cases); dielectric constant κ 3% low and 37% (76 cases); Tauc gap 13% low and 23% (31 cases, and 1 with no value). Over amorphous materials of all sorts, they were 1% high and 2% for 50 bond lengths, and 1% high and 13% for 53 coordination numbers. No formation energy or thermal conductivity was compared.", "properties": {"density": {"bar": "met", "least_change_taken_as_resolved": "12%"}, "Young's modulus": {"bar": "missed, with an error in a change of 21% (23% among films), against a bar of 11% and 64% for predicting no change", "least_change_taken_as_resolved": "26%"}, "refractive index": {"bar": "missed, with an error in a change of 4.1% among films, against a bar of 3.5% and 19% for predicting no change", "least_change_taken_as_resolved": "7%"}, "dielectric constant κ": {"bar": "missed, with an error in a change of 37% (45% among films), against a bar of 15% and 90% for predicting no change", "least_change_taken_as_resolved": "57%"}, "Tauc gap": {"bar": "missed, with an error in a change of 23%, against a bar of 9% and 39% for predicting no change", "least_change_taken_as_resolved": "26%"}, "mean bond length": {"bar": "missed, with an error in a change of 2.7% among films, against a bar of 2% and 22% for predicting no change", "least_change_taken_as_resolved": "4%"}, "mean coordination number": {"bar": "missed, with an error in a change of 13% (15% among films), against a bar of 10% and 69% for predicting no change", "least_change_taken_as_resolved": "17%"}}}, "atoms_in_the_cell": {"Nb": 4, "O": 72, "Si": 7, "Ta": 12, "Ti": 9}, "density_g_per_cm3": 5.041, "mean_coordination": 4.875, "mean_bond_length_angstrom": 1.853, "formation_energy_ev_per_atom": -3.037, "static_dielectric_constant": 15.862, "refractive_index": 2.036, "tauc_gap_ev": 4.546, "electronic_dielectric_constant": 3.972, "hse06_gap_between_levels_at_gamma_ev": 4.508, "failures": ["It gave no elastic constants. They came out unstable, which this method's noise can cause."], "structure_from_the_learned_potential": {"cubic_cell_side_angstrom": 11.261, "positions_angstrom": {"Nb": [[9.236, 8.335, 1.741], [7.471, 10.781, 7.769], [5.207, 5.922, 6.124], [1.347, 0.377, 9.12]], "O": [[4.109, 5.254, 7.348], [1.906, 7.585, 2.904], [7.159, 4.112, 0.03], [9.128, 9.378, 7.342], [6.544, 10.168, 6.24], [5.591, 5.342, 9.452], [6.178, 0.38, 8.829], [10.159, 6.763, 2.258], [4.137, 6.361, 4.537], [1.392, 5.9, 5.131], [3.41, 6.378, 0.879], [9.855, 4.826, 0.054], [10.78, 7.749, 5.323], [7.97, 0.432, 1.786], [5.659, 5.603, 2.168], [1.115, 7.416, 7.61], [5.186, 2.488, 10.021], [2.172, 2.176, 1.723], [0.753, 4.671, 7.382], [5.965, 3.288, 7.614], [0.995, 0.336, 11.086], [8.705, 10.445, 4.36], [7.57, 8.649, 2.512], [0.579, 2.309, 8.791], [9.566, 6.843, 7.698], [4.057, 0.107, 5.352], [4.249, 2.135, 3.807], [3.146, 0.833, 9.732], [3.374, 7.834, 9.302], [1.887, 3.038, 5.357], [11.186, 10.486, 5.435], [8.002, 3.457, 5.796], [4.368, 9.893, 7.874], [5.289, 9.001, 4.347], [2.728, 4.445, 3.07], [9.221, 1.743, 4.051], [1.224, 6.201, 10.126], [10.205, 9.812, 2.254], [7.947, 9.741, 9.353], [4.667, 9.893, 10.413], [1.623, 0.838, 3.859], [6.177, 1.659, 5.565], [5.652, 4.257, 5.168], [5.972, 0.197, 3.405], [10.765, 4.036, 3.632], [6.437, 2.552, 2.31], [8.748, 4.45, 8.243], [7.944, 6.54, 9.649], [8.548, 0.938, 7.393], [0.825, 4.789, 1.279], [2.528, 9.426, 5.634], [5.924, 8.006, 8.96], [1.675, 0.741, 7.059], [9.174, 2.424, 9.852], [8.519, 4.536, 2.398], [6.009, 7.062, 0.094], [3.149, 4.198, 10.286], [9.725, 5.225, 5.908], [8.088, 8.161, 5.098], [10.81, 8.468, 9.505], [3.108, 2.979, 7.868], [4.84, 7.733, 6.571], [1.701, 8.525, 0.085], [8.975, 8.269, 11.214], [7.111, 5.994, 6.744], [1.67, 9.872, 8.856], [10.783, 1.08, 2.074], [5.494, 0.615, 0.787], [4.594, 8.243, 1.857], [2.421, 10.352, 2.044], [10.652, 0.144, 8.827], [10.645, 2.488, 6.493]], "Si": [[6.322, 6.7, 9.827], [6.428, 3.168, 6.08], [4.569, 8.904, 9.138], [6.461, 0.973, 2.024], [8.625, 5.596, 7.103], [4.982, 6.758, 1.282], [5.126, 0.996, 4.57]], "Ta": [[9.049, 8.207, 9.187], [4.513, 3.838, 8.874], [2.498, 2.676, 3.655], [9.729, 3.236, 5.04], [2.735, 8.572, 1.6], [4.398, 9.465, 5.988], [0.19, 6.249, 6.502], [1.467, 7.956, 9.42], [4.926, 0.595, 10.23], [8.635, 4.182, 10.147], [9.726, 9.22, 5.575], [1.248, 0.593, 1.639]], "Ti": [[9.358, 0.295, 2.918], [7.066, 9.307, 4.218], [1.653, 11.06, 5.488], [1.457, 2.967, 7.208], [6.893, 4.245, 1.846], [10.053, 1.723, 8.347], [2.135, 5.221, 0.055], [2.57, 6.091, 3.823], [10.403, 4.97, 1.988]]}}, "structure_relaxed_by_dft": {"cubic_cell_side_angstrom": 11.25, "positions_angstrom": {"Nb": [[9.276, 8.287, 1.762], [7.482, 10.76, 7.77], [5.21, 5.928, 6.119], [1.326, 0.383, 9.108]], "O": [[4.09, 5.249, 7.33], [1.92, 7.638, 2.889], [7.144, 4.135, 0.117], [9.118, 9.379, 7.326], [6.514, 10.172, 6.264], [5.631, 5.31, 9.416], [6.194, 0.331, 8.861], [10.175, 6.718, 2.313], [4.144, 6.389, 4.532], [1.402, 5.9, 5.089], [3.441, 6.401, 0.882], [9.828, 4.825, 0.089], [10.751, 7.737, 5.276], [7.93, 0.399, 1.775], [5.69, 5.619, 2.222], [1.127, 7.393, 7.594], [5.181, 2.47, 9.988], [2.11, 2.198, 1.681], [0.737, 4.676, 7.362], [5.945, 3.276, 7.574], [1.003, 0.317, 11.062], [8.67, 10.424, 4.347], [7.591, 8.58, 2.499], [0.561, 2.314, 8.775], [9.571, 6.839, 7.676], [4.006, 0.114, 5.342], [4.166, 2.136, 3.752], [3.135, 0.816, 9.69], [3.392, 7.802, 9.281], [1.884, 3.047, 5.347], [11.167, 10.486, 5.416], [7.993, 3.429, 5.774], [4.373, 9.889, 7.889], [5.28, 9.0, 4.353], [2.756, 4.484, 3.029], [9.209, 1.717, 4.043], [1.232, 6.193, 10.114], [10.218, 9.777, 2.309], [7.965, 9.711, 9.363], [4.633, 9.86, 10.447], [1.565, 0.858, 3.831], [6.121, 1.675, 5.51], [5.65, 4.28, 5.127], [5.906, 0.183, 3.394], [10.866, 3.944, 3.616], [6.448, 2.537, 2.354], [8.782, 4.425, 8.235], [7.964, 6.48, 9.663], [8.529, 0.953, 7.385], [0.836, 4.799, 1.273], [2.511, 9.417, 5.653], [5.947, 7.996, 8.969], [1.64, 0.746, 7.036], [9.126, 2.451, 9.884], [8.546, 4.489, 2.521], [6.028, 7.026, 0.102], [3.174, 4.223, 10.273], [9.723, 5.206, 5.876], [8.055, 8.152, 5.109], [10.823, 8.485, 9.467], [3.082, 2.973, 7.872], [4.847, 7.732, 6.584], [1.708, 8.519, 0.075], [9.043, 8.2, 11.214], [7.113, 5.971, 6.749], [1.673, 9.863, 8.82], [10.716, 1.092, 2.003], [5.434, 0.638, 0.809], [4.642, 8.246, 1.887], [2.444, 10.37, 2.035], [10.602, 0.172, 8.852], [10.626, 2.482, 6.47]], "Si": [[6.336, 6.675, 9.821], [6.413, 3.172, 6.036], [4.58, 8.889, 9.147], [6.428, 0.962, 2.031], [8.635, 5.577, 7.094], [5.016, 6.76, 1.31], [5.05, 1.017, 4.533]], "Ta": [[9.06, 8.183, 9.194], [4.506, 3.827, 8.838], [2.42, 2.723, 3.608], [9.726, 3.23, 5.015], [2.784, 8.592, 1.577], [4.392, 9.47, 6.001], [0.194, 6.263, 6.457], [1.486, 7.964, 9.407], [4.907, 0.584, 10.23], [8.589, 4.229, 10.164], [9.71, 9.221, 5.552], [1.221, 0.588, 1.638]], "Ti": [[9.339, 0.294, 2.895], [7.054, 9.273, 4.18], [1.649, 11.06, 5.472], [1.428, 2.989, 7.181], [6.908, 4.237, 1.933], [10.001, 1.763, 8.374], [2.155, 5.24, 0.055], [2.589, 6.126, 3.788], [10.419, 4.925, 2.01]]}}, "run_times": ["melt and quench on the learned potential PET-MAD-S 1.6 (with VASP's single points, to correct its pressure), 6 runs (97 to 104 atoms): 8,253 to 11,257 s each on 4 vCPUs (AMD EPYC).", "r²SCAN+rVV10 relaxation in VASP, 6 runs (97 to 104 atoms): 413 to 1,963 s each on 16 vCPUs (AMD EPYC, Intel Xeon).", "r²SCAN response to a field in VASP, 4 runs (97 to 104 atoms): 1,319 to 2,262 s each on 16 vCPUs (AMD EPYC, Intel Xeon).", "r²SCAN+rVV10 force constants in VASP, 4 runs (97 to 104 atoms): 699 to 1,674 s each on 16 vCPUs (AMD EPYC, Intel Xeon).", "r²SCAN+rVV10 elastic constants in VASP, with no result: 1,406 s on 16 vCPUs (AMD EPYC).", "HSE06 levels in VASP, 4 runs (97 to 104 atoms): 255 to 430 s each on 16 vCPUs (AMD EPYC).", "r²SCAN optical spectrum in VASP, 4 runs (97 to 104 atoms): 491 to 921 s each on 16 vCPUs (AMD EPYC, Intel Xeon).", "r²SCAN+rVV10 elastic constants in VASP, 5 runs (97 to 101 atoms): 1,090 to 1,657 s each on 16 vCPUs (AMD EPYC, Intel Xeon).", "r²SCAN response to a field in VASP (again, by damped steps, as the Born charges had missed their sum rule) (101 atoms): 5,255 s on 16 vCPUs (AMD EPYC)."]}